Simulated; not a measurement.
{"formula": "Y2CH2", "space_group": "P-3m1", "property": "plasma frequency and Fermi velocity", "method": {"name": "r²SCAN", "program": "The DFT code and BoltzTraP2 26.3.1", "known_error": "In our tests on 28 metals, its plasma frequencies missed the measured ones by 13% in the median and were mostly too high, most of all in the magnets Fe and FeSn, at 1.7 and 2.6 times the measured."}, "notes": ["BoltzTraP2 interpolated the bands from 357 irreducible k-points. The sums over the Fermi surface are at 300 K, without spin–orbit coupling. The plasma frequency is Drude's, unscreened. All electrons are taken to have one mean free path λ, which isn't calculated. Correlations that make electrons heavier are left out."], "caution": "Some of these results are doubtful; see the notes after them.", "values": {"plasma_frequency_eV": 1.19, "rms_fermi_velocity_1e5_m_per_s": 3.58, "resistivity_times_mean_free_path_1e-16_ohm_m2": 141, "lowest_plasma_frequency_eV": 1.1, "highest_plasma_frequency_eV": 1.34, "resistivity_times_mean_free_path_along_best_axis_1e-16_ohm_m2": 113, "resistivity_times_mean_free_path_along_worst_axis_1e-16_ohm_m2": 161}, "structure": {"cell": {"a": 3.665, "c": 6.007}, "sites": [["Y", "2d", "1/3", "2/3", 0.2245], ["C", "1a", 0, 0, 0], ["H", "2d", "1/3", "2/3", 0.6102]], "relaxed_in": "r²SCAN", "starting_structure": "a measured one, of the deuterated compound, from the Crystallography Open Database"}, "ground_state": {"method": "r²SCAN", "program": "dft", "energy_above_hull_meV_per_atom": 0, "magnetic_order": "none"}, "notes_on_the_results": {"notes": ["The plasma frequency is 1.10 eV in the ab plane and 1.34 along c, with a root mean square of 1.19.", "The resistivity times λ is 161 × 10⁻¹⁶ Ω m² in the ab plane and 113 along c, with a harmonic mean of 141.", "In this method it has few carriers, whose number rests on a slight overlap of the bands, so these figures are only rough."]}, "run_times": {"this_property": ["r²SCAN single point with band energies, 3 runs (5 atoms, 756 k-points): from 7 s (bands at 147 k-points) to 11 s (bands at 357 k-points) on 4 vCPUs (AMD EPYC), summing to 25 s.", "BoltzTraP2, band interpolation and Boltzmann transport, 2 runs (5 atoms, 2 bands): 3 s (147 irreducible k-points) and 4 s (357 irreducible k-points) on 4 vCPUs (AMD EPYC).", "Together these used 2.1 vCPU-minutes."]}}